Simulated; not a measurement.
{"formula": "Au3InSn2", "space_group": "I4/mmm", "property": "Bader charges", "method": {"name": "r²SCAN, with Bader's analysis of the density", "program": "our DFT code", "known_error": "In our tests on over 100 crystals, our DFT code's and VASP's mean charges of an element differed by 0.01 e in the median, and by about 0.3 e at most, in perchlorates, where our DFT code's match a calculation with all the electrons."}, "notes": ["A Bader charge is not an oxidation state: in a salt it's usually smaller, and in an alloy it also counts how the atoms share the space.", "Our own script averages the atoms' charges, and gives any maximum of the density on a bond between two like atoms of a non-metal or metalloid to those atoms.", "Electrons between the atoms, as in an electride, count as an atom's unless the density has a maximum there.", "The values leave out spin–orbit coupling."], "structure": {"cell": {"a": 4.034, "c": 16.976}, "sites": [["Au", "2a", 0, 0, 0], ["Au", "4e", 0, 0, 0.3325], ["In", "2b", 0, 0, 0.5], ["Sn", "4e", 0, 0, 0.165]], "relaxed_in": "r²SCAN", "starting_structure": "a calculated one from the Alexandria database"}, "values": {"mean_charges_e": {"Au": -0.78, "In": 0.77, "Sn": 0.78}, "mean_basin_volumes_Å3": {"Au": 26.0, "In": 19.2, "Sn": 20.5}}, "ground_state": {"method": "r²SCAN", "program": "our DFT code", "energy_above_hull_meV_per_atom": 57, "magnetic_order": "none"}, "run_times": {"this_property": ["Our DFT code, r²SCAN single point with Bader charges (6 atoms, 576 k-points): 14 s on 4 vCPUs (AMD EPYC)."]}}